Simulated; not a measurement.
{"formula": "Sr2CaGa2Ge2", "space_group": "Immm", "property": "plasma frequency and Fermi velocity", "method": {"name": "r²SCAN", "program": "The DFT code and BoltzTraP2 26.3.1", "known_error": "In our tests on 28 metals, its plasma frequencies missed the measured ones by 13% in the median and were mostly too high, most of all in the magnets Fe and FeSn, at 1.7 and 2.6 times the measured."}, "notes": ["BoltzTraP2 interpolated the bands from 214 irreducible k-points. The sums over the Fermi surface are at 300 K, without spin–orbit coupling. The plasma frequency is Drude's, unscreened. All electrons are taken to have one mean free path λ, which isn't calculated. Correlations that make electrons heavier are left out."], "values": {"plasma_frequency_eV": 2.52, "rms_fermi_velocity_1e5_m_per_s": 4.78, "resistivity_times_mean_free_path_1e-16_ohm_m2": 39.5, "lowest_plasma_frequency_eV": 1.07, "highest_plasma_frequency_eV": 3.14, "resistivity_times_mean_free_path_along_best_axis_1e-16_ohm_m2": 24.1, "resistivity_times_mean_free_path_along_worst_axis_1e-16_ohm_m2": 230}, "structure": {"cell": {"a": 4.164, "b": 4.699, "c": 18.935}, "sites": [["Sr", "4i", 0, 0, 0.1817], ["Ca", "2b", 0, 0.5, 0.5], ["Ga", "4j", 0.5, 0, 0.4369], ["Ge", "4i", 0, 0, 0.362]], "relaxed_in": "r²SCAN", "starting_structure": "a calculated one, made by putting other elements into a structure from the Materials Project or the Crystallography Open Database and relaxing it with the learned potential PET-OMat"}, "ground_state": {"method": "r²SCAN", "program": "dft", "energy_above_hull_meV_per_atom": 27, "magnetic_order": "none"}, "notes_on_the_results": {"notes": ["The plasma frequency is 3.14 eV along a, 2.83 along b and 1.07 along c, with a root mean square of 2.52. On their own k-mesh, these sums have 0.28 states per eV and atom at the Fermi level.", "The resistivity times λ is 24.1 × 10⁻¹⁶ Ω m² along a, 33.3 along b and 230 along c, with a harmonic mean of 39.5."]}, "run_times": {"this_property": ["r²SCAN single point with band energies (7 atoms, 336 k-points, bands at 76 k-points): 16 s on 4 vCPUs (AMD EPYC).", "r²SCAN single point with band energies, 2 runs (7 atoms, 336 k-points): 9 s (bands at 214 k-points) and 21 s (bands at 320 k-points) on 16 vCPUs (AMD EPYC).", "BoltzTraP2, band interpolation and Boltzmann transport, 2 runs (7 atoms, 3 bands): 3 s (76 irreducible k-points) and 3 s (214 irreducible k-points) on 4 vCPUs (Intel Xeon).", "Together these used 9.5 vCPU-minutes."]}}